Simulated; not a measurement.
{"formula": "RhOF", "space_group": "Pmmn", "property": "lattice thermal conductivity", "of": {"temperature_K": 600}, "method": {"name": "the phonons' Boltzmann equation with three-phonon, four-phonon and isotope scattering, and wave-like tunnelling between branches, on forces from r²SCAN+rVV10", "program": "The DFT code, phono3py 4.13 and FourPhonon 1.3, with our own scripts for the force constants", "known_error": "In our test of r²SCAN+rVV10 near 300 K on 14 crystals of layers or chains, and none of molecules, it was typically a factor of 1.4 from the measured value, and mostly too high."}, "notes": ["The conductivity is a mean over directions, for the perfect lattice as it is at 0 K, whether or not that survives to this temperature.", "The force constants were fitted to the forces in 156 randomly displaced supercells, with Born charges found by perturbation theory with r²SCAN.", "Across weak bonds the value is the least sure: in three layered crystals, other random supercells moved it by 11 to 24%, and the ratio of the best direction to the worst by up to 37%.", "The strongest bonds set the cubic forces' share, which says little of a loosely held atom.", "The carriers' medians are weighted by the heat that each mode carries, and that of the free path needn't be the product of the other two. These medians follow whichever modes still carry the heat, so more scattering can raise them.", "The carriers' speed along a direction is only its part that way, and the figures that name no direction are of the mean.", "Branches are counted from the lowest at each wavevector.", "The phonons' mesh has 1,989 wavevectors, and a listed mode's share of the heat is that of all its equivalent wavevectors together. The modes nearest Γ also stand for the longer waves that the mesh misses, so their shares, and those of the lowest frequencies, depend on the mesh. The four-phonon rates are sampled at random, so the lifetime and share of a mode that is scattered mostly that way can be far off.", "Tunnelling between branches is in the conductivity, and is left out of the shares of the heat and of the medians.", "The grains' walls are taken to scatter every phonon. The values by axis within one grain include tunnelling.", "The crystal is taken as perfectly ordered, and any mixing of its elements on one kind of site, as in a solid solution, would usually lower the conductivity, and greatly if their masses differ widely.", "Wavevectors q are in the reciprocal axes of the conventional cell."], "caution": "Some of these results are doubtful; see the notes after them.", "structure": {"origin_choice": 2, "cell": {"a": 3.087, "b": 4.016, "c": 5.502}, "sites": [["Rh", "2a", 0.25, 0.25, 0.157], ["O", "2b", 0.25, 0.75, 0.0806], ["F", "2b", 0.25, 0.75, 0.6058]], "relaxed_in": "r²SCAN+rVV10", "starting_structure": "a calculated one from the Open Quantum Materials Database"}, "values": {"conductivity_W_per_m_K": 25, "conductivity_by_axis_W_per_m_K": {"a": 53, "b": 20, "c": 2.7}, "isotopically_pure_conductivity_W_per_m_K": 25, "conductivity_in_100_nm_grains_W_per_m_K": 18, "conductivity_by_axis_within_one_100_nm_grain_W_per_m_K": {"a": 37, "b": 15, "c": 1.9}, "frequency_below_which_heat_is_carried_in_100_nm_grains_cm-1": {"50%": 139, "90%": 250}, "percent_of_heat_by_the_lowest_three_branches_in_100_nm_grains": 69, "lattice_thermal_diffusivity_mm2_per_s": 7.5, "isochoric_heat_capacity_MJ_per_m3_K": 3.37, "heat_carriers": {"median_free_path_nm": 36, "median_speed_km_per_s": 3.6, "median_lifetime_ps": 8.2, "percent_of_heat_capacity_that_carries_half_the_heat": 4.1}, "heat_carriers_along_the_best_direction": {"median_speed_km_per_s": 3.6, "median_lifetime_ps": 8.2, "percent_of_heat_capacity_that_carries_half_the_heat": 2.9}, "heat_carriers_along_the_worst_direction": {"median_speed_km_per_s": 1.5, "median_lifetime_ps": 11, "percent_of_heat_capacity_that_carries_half_the_heat": 0.51}, "frequency_below_which_heat_is_carried_cm-1": {"50%": 125, "90%": 231}, "percent_of_heat_by_frequency_cm-1": {"0 to 50": 12, "50 to 100": 26, "100 to 150": 24, "150 to 200": 21, "200 to 250": 10, "250 to 300": 3, "over 300": 5}, "percent_of_heat_by_branch": {"1": 21, "2": 28, "3": 26, "4": 8, "5": 4, "6": 5, "7 to 18": 9}, "modes_that_carry_the_most_heat": [{"branch": 3, "at": "q = (1/17, 0, 0)", "equivalent_wavevectors": 2, "frequency_cm-1": 42, "speed_km_per_s": 6.6, "lifetime_ps": 92, "percent_of_heat": 2.1}, {"branch": 3, "at": "q = (1/17, 0, 1/9)", "equivalent_wavevectors": 4, "frequency_cm-1": 45, "speed_km_per_s": 6.1, "lifetime_ps": 29, "percent_of_heat": 1.0}, {"branch": 2, "at": "q = (1/17, 1/13, 1/9)", "equivalent_wavevectors": 8, "frequency_cm-1": 44, "speed_km_per_s": 4.3, "lifetime_ps": 30, "percent_of_heat": 0.9}, {"branch": 3, "at": "q = (1/17, 1/13, 1/9)", "equivalent_wavevectors": 8, "frequency_cm-1": 57, "speed_km_per_s": 5.8, "lifetime_ps": 16, "percent_of_heat": 0.9}, {"branch": 2, "at": "q = (1/17, 1/13, 0)", "equivalent_wavevectors": 4, "frequency_cm-1": 42, "speed_km_per_s": 4.5, "lifetime_ps": 48, "percent_of_heat": 0.9}, {"branch": 2, "at": "q = (0, 1/13, 0)", "equivalent_wavevectors": 2, "frequency_cm-1": 20, "speed_km_per_s": 3.1, "lifetime_ps": 160, "percent_of_heat": 0.8}, {"branch": 3, "at": "q = (1/17, 1/13, 0)", "equivalent_wavevectors": 4, "frequency_cm-1": 55, "speed_km_per_s": 6.0, "lifetime_ps": 24, "percent_of_heat": 0.8}, {"branch": 3, "at": "q = (2/17, 1/13, 1/9)", "equivalent_wavevectors": 8, "frequency_cm-1": 88, "speed_km_per_s": 6.0, "lifetime_ps": 15, "percent_of_heat": 0.7}], "heat_capacity_weighted_anharmonic_linewidth_percent_of_frequency": 1.4, "cubic_forces_at_classical_thermal_displacements_percent_of_harmonic": 19, "four_phonon_percent_of_heat_carrying_phonons_scattering": 20, "tunnelling_percent_of_conductivity": 1}, "ground_state": {"method": "r²SCAN+rVV10", "program": "dft", "energy_above_hull_meV_per_atom": 65, "magnetic_order": "none"}, "notes_on_the_results": {"notes": ["The conductivity would be 40% higher without four-phonon scattering, and 16% lower in the relaxation-time approximation.", "Our own correction for the longest sound waves, which phono3py's mesh samples poorly, gives 4% of the conductivity.", "By the fitted force constants, the lowest optical mode at Γ is 136 cm⁻¹, moving the atoms mostly along b, with 80% of its kinetic energy on F and 14% on O; and the lowest mode of the waves that double the cell, at q = (0, 0, 1/2), is 39 cm⁻¹, moving the atoms mostly along b, with 80% of its kinetic energy on Rh and 17% on O. Under 40 cm⁻¹ the fit can be off by tens of cm⁻¹, and can hide a weak instability. A mode can be low because its atoms are heavy, so these shares needn't show which atom is held most loosely.", "A separate calculation of its harmonic spectrum, by frozen waves, found no imaginary mode at its own wavevectors.", "The remaining notes are on the crystal's structure and ground state.", "In our tests on compounds of Rh, Ir, Pd, Pt or Au with oxygen or a halogen, so narrow a gap in r²SCAN+rVV10 was typically 45 to 65% narrower than HSE06's, which may itself be too wide."]}, "run_times": {"this_property": ["Drawing of randomly displaced supercells: 1 s on 4 vCPUs (AMD EPYC).", "r²SCAN+rVV10 single point, 50 runs: from 5 s (24 atoms, 36 k-points) to 16 s (30 atoms, 24 k-points) on 16 vCPUs, summing to 6.5 min.", "r²SCAN+rVV10 single point, 110 runs: from 6 s (18 atoms, 24 k-points) to 24 s (30 atoms, 18 k-points) on 4 vCPUs, summing to 26 min.", "r²SCAN DFPT permittivity and Born charges with their ground state (6 atoms, 540 k-points, further k-points of its own for the field's response): 23 s on 16 vCPUs (Intel Xeon).", "phono3py and FourPhonon, phonon Boltzmann transport with three-phonon scattering and randomly sampled four-phonon processes, after a fit of force constants to given forces (6 atoms, 1,989 three-phonon q-points): 3.3 min on 16 vCPUs (Intel Xeon).", "Together these used 4.4 vCPU-hours."]}}